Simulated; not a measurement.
{"formula": "SrMg2Ga", "space_group": "Cmcm", "property": "Bader charges", "method": {"name": "r²SCAN, with Bader's analysis of the density", "program": "our DFT code", "known_error": "In our tests on over 100 crystals, our DFT code's and VASP's mean charges of an element differed by 0.01 e in the median, and by about 0.3 e at most, in perchlorates, where our DFT code's match a calculation with all the electrons."}, "notes": ["A Bader charge is not an oxidation state: in a salt it's usually smaller, and in an alloy it also counts how the atoms share the space.", "Our own script averages the atoms' charges, and gives any maximum of the density on a bond between two like atoms of a non-metal or metalloid to those atoms.", "Electrons between the atoms, as in an electride, count as an atom's unless the density has a maximum there."], "values": {"mean_charges_e": {"Sr": 1.26, "Mg": 0.85, "Ga": -2.95}, "mean_basin_volumes_Å3": {"Sr": 22.6, "Mg": 16.7, "Ga": 49.8}}, "structure": {"cell": {"a": 4.582, "b": 11.635, "c": 7.94}, "sites": [["Sr", "4c", 0, 0.0618, 0.25], ["Mg", "8f", 0, 0.346, 0.0586], ["Ga", "4c", 0, 0.7787, 0.25]], "relaxed_in": "r²SCAN", "starting_structure": "a calculated one from the Alexandria database"}, "ground_state": {"method": "r²SCAN", "program": "our DFT code", "energy_above_hull_meV_per_atom": 6, "magnetic_order": "none"}, "run_times": {"this_property": ["Our DFT code, r²SCAN single point with Bader charges (8 atoms, 480 k-points): 26 s on 4 vCPUs (AMD EPYC)."]}}